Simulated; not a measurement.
{"material": "amorphous Ti₈₃Nb₁₇ oxide", "family": "optical oxide films and glasses", "design": {"base": "Ti", "second": "Nb", "second_percent": 17, "third": null, "third_percent": 0, "fourth": null, "fourth_percent": 0}, "nominal_atomic_percent": {"Nb": 5.51, "O": 67.59, "Ti": 26.9}, "method": "One cell of this glass, which learned potentials quenched from the melt and DFT then relaxed. One cell's values scatter about the glass's. Springs kept the hot anions from pairing. So fast a quench leaves more disorder than a real glass has, and the composition may really crystallise or unmix. VASP then calculated the cells in r²SCAN+rVV10 at one k-point, without spin. A cell counts as relaxed if no force is over 0.15 eV/Å. A learned potential proposes how the ions follow a strain or a field, and directions in which it slides are pinned. That can leave one cell's modulus a fifth too high. The moduli are Voigt's averages, an upper bound. Neighbours are counted within 1.32 times the cation's usual distance to its three nearest anions, and their means are over the cations. The mean bond length averages each kind of bond's median. The formation energy is from the elements' crystals and molecules, whose runs had their own cutoff and k-meshes, with no correction. The electrons' responses are plain r²SCAN's. The spectrum is of independent electrons on a finer mesh, with the empty bands raised by HSE06's shift. Tauc's line is fitted where α is 30,000 to 200,000 per cm, and no gap is given where it ends well below the cells' lowest transitions. The index is at 633 nm, from ε∞ in a finite field, with that spectrum's dispersion.", "check_against_measurements": {"summary": "Against measurements on dense films and bulk glasses of oxides and oxynitrides, this method's mean error, and its root-mean-square error in a change, were: density 1% low and 5% (45 cases); Young's modulus 18% low and 21% (29 cases); index 1% high and 3% (34 cases); dielectric constant κ 3% low and 37% (76 cases); Tauc gap 13% low and 23% (31 cases, and 1 with no value). Over amorphous materials of all sorts, they were 1% high and 2% for 50 bond lengths, and 1% high and 13% for 53 coordination numbers. No formation energy or thermal conductivity was compared.", "properties": {"density": {"bar": "met", "least_change_taken_as_resolved": "12%"}, "Young's modulus": {"bar": "missed, with an error in a change of 21% (23% among films), against a bar of 11% and 64% for predicting no change", "least_change_taken_as_resolved": "26%"}, "refractive index": {"bar": "missed, with an error in a change of 4.1% among films, against a bar of 3.5% and 19% for predicting no change", "least_change_taken_as_resolved": "7%"}, "dielectric constant κ": {"bar": "missed, with an error in a change of 37% (45% among films), against a bar of 15% and 90% for predicting no change", "least_change_taken_as_resolved": "57%"}, "Tauc gap": {"bar": "missed, with an error in a change of 23%, against a bar of 9% and 39% for predicting no change", "least_change_taken_as_resolved": "26%"}, "mean bond length": {"bar": "missed, with an error in a change of 2.7% among films, against a bar of 2% and 22% for predicting no change", "least_change_taken_as_resolved": "4%"}, "mean coordination number": {"bar": "missed, with an error in a change of 13% (15% among films), against a bar of 10% and 69% for predicting no change", "least_change_taken_as_resolved": "17%"}}}, "atoms_in_the_cell": {"Nb": 6, "O": 69, "Ti": 27}, "density_g_per_cm3": 3.961, "youngs_modulus_gpa": 119.663, "mean_coordination": 5.515, "mean_bond_length_angstrom": 1.935, "formation_energy_ev_per_atom": -3.208, "static_dielectric_constant": 27.706, "refractive_index": 2.357, "tauc_gap_ev": 4.015, "bulk_modulus_gpa": 94.434, "shear_modulus_gpa": 46.424, "electronic_dielectric_constant": 5.22, "hse06_gap_between_levels_at_gamma_ev": 3.825, "failures": [], "structure_from_the_learned_potential": {"cubic_cell_side_angstrom": 10.737, "positions_angstrom": {"Nb": [[1.36, 7.422, 7.829], [2.701, 3.587, 1.316], [2.503, 2.212, 5.481], [0.085, 8.605, 2.131], [4.341, 8.042, 6.529], [3.723, 9.622, 9.782]], "O": [[3.808, 4.492, 8.215], [5.068, 2.511, 7.332], [9.526, 9.858, 2.758], [3.582, 1.368, 4.135], [2.554, 10.281, 0.488], [4.354, 9.306, 7.983], [0.703, 6.162, 6.591], [8.608, 6.22, 6.126], [8.593, 0.916, 6.645], [6.846, 5.054, 3.96], [10.449, 5.63, 4.189], [9.573, 5.048, 8.35], [9.087, 0.334, 9.782], [10.155, 2.849, 7.041], [5.3, 10.042, 10.58], [3.364, 5.492, 0.614], [6.343, 7.986, 6.573], [1.712, 9.39, 8.707], [6.181, 2.579, 4.658], [3.559, 7.809, 10.427], [7.846, 2.831, 8.001], [2.339, 1.83, 1.808], [4.341, 6.378, 2.925], [10.335, 2.67, 9.785], [9.571, 1.56, 1.452], [10.679, 9.31, 0.388], [6.693, 4.714, 6.718], [0.028, 8.606, 6.605], [6.767, 10.205, 3.292], [4.795, 6.143, 5.98], [7.796, 3.259, 10.658], [3.353, 0.788, 9.063], [6.693, 7.487, 4.108], [10.501, 7.743, 9.042], [8.352, 9.04, 5.332], [0.852, 2.469, 4.769], [6.435, 5.253, 1.188], [2.328, 0.18, 6.073], [7.437, 10.441, 0.9], [10.586, 0.067, 5.331], [8.5, 6.364, 10.356], [2.449, 3.274, 10.192], [4.081, 8.999, 2.131], [1.64, 9.962, 3.239], [6.821, 2.41, 2.229], [6.309, 7.783, 1.435], [2.382, 8.295, 6.04], [5.413, 6.073, 9.536], [1.72, 7.475, 1.975], [8.788, 9.377, 8.246], [6.948, 8.39, 9.622], [4.624, 9.002, 4.968], [3.254, 7.022, 7.947], [0.129, 0.436, 8.1], [8.672, 1.579, 3.937], [1.47, 6.064, 9.253], [6.199, 0.123, 5.953], [3.534, 3.777, 5.428], [9.103, 4.031, 2.436], [0.2, 8.158, 4.185], [10.5, 4.819, 0.464], [8.804, 3.607, 5.242], [4.808, 0.632, 2.056], [4.475, 3.459, 2.193], [5.051, 2.867, 10.243], [1.43, 4.4, 2.374], [6.542, 0.538, 8.619], [2.258, 2.282, 7.433], [9.87, 7.035, 1.965]], "Ti": [[10.229, 6.881, 5.453], [7.407, 10.133, 9.721], [4.808, 4.326, 6.674], [3.744, 2.679, 9.005], [3.599, 5.952, 9.543], [6.229, 3.478, 0.779], [9.451, 3.156, 0.605], [5.09, 2.066, 3.279], [6.508, 9.372, 4.97], [10.181, 5.952, 9.735], [2.947, 0.057, 2.138], [9.475, 1.84, 8.512], [6.798, 6.85, 10.517], [10.469, 5.267, 2.424], [10.395, 9.647, 9.318], [8.625, 4.233, 7.043], [9.302, 9.868, 6.529], [3.408, 7.279, 1.6], [8.47, 0.48, 2.369], [6.095, 6.338, 2.756], [5.825, 9.709, 1.754], [6.794, 6.394, 5.672], [1.222, 9.465, 5.044], [6.614, 1.445, 7.11], [1.965, 0.441, 7.821], [9.841, 1.865, 5.391], [7.698, 3.377, 3.796]]}}, "structure_relaxed_by_dft": {"cubic_cell_side_angstrom": 10.739, "positions_angstrom": {"Nb": [[1.373, 7.434, 7.832], [2.714, 3.604, 1.297], [2.5, 2.214, 5.458], [0.086, 8.592, 2.162], [4.345, 8.047, 6.529], [3.707, 9.613, 9.777]], "O": [[3.812, 4.493, 8.197], [5.068, 2.515, 7.333], [9.522, 9.85, 2.771], [3.581, 1.354, 4.124], [2.525, 10.291, 0.471], [4.355, 9.318, 7.982], [0.734, 6.157, 6.603], [8.624, 6.22, 6.124], [8.607, 0.917, 6.667], [6.878, 5.074, 3.978], [10.475, 5.597, 4.201], [9.582, 5.043, 8.368], [9.071, 0.355, 9.782], [10.164, 2.848, 7.044], [5.295, 10.06, 10.565], [3.356, 5.504, 0.63], [6.345, 8.002, 6.572], [1.727, 9.391, 8.704], [6.165, 2.612, 4.65], [3.561, 7.806, 10.437], [7.851, 2.834, 8.013], [2.351, 1.841, 1.787], [4.353, 6.388, 2.942], [10.353, 2.679, 9.789], [9.575, 1.539, 1.444], [10.662, 9.301, 0.396], [6.702, 4.718, 6.71], [0.03, 8.599, 6.61], [6.746, 10.211, 3.268], [4.802, 6.153, 5.976], [7.816, 3.256, 10.665], [3.354, 0.796, 9.055], [6.701, 7.502, 4.11], [10.52, 7.742, 9.04], [8.339, 9.075, 5.335], [0.839, 2.453, 4.763], [6.44, 5.246, 1.198], [2.311, 0.198, 6.074], [7.446, 10.424, 0.892], [10.579, 0.055, 5.355], [8.494, 6.369, 10.371], [2.465, 3.301, 10.166], [4.062, 9.02, 2.116], [1.627, 9.958, 3.249], [6.823, 2.395, 2.23], [6.27, 7.779, 1.433], [2.39, 8.314, 6.059], [5.398, 6.052, 9.557], [1.722, 7.484, 1.967], [8.789, 9.361, 8.274], [6.918, 8.382, 9.627], [4.626, 9.015, 4.961], [3.277, 7.031, 7.958], [0.128, 0.434, 8.124], [8.665, 1.581, 3.937], [1.491, 6.08, 9.274], [6.221, 0.157, 5.923], [3.542, 3.774, 5.41], [9.108, 4.01, 2.441], [0.215, 8.137, 4.198], [10.51, 4.82, 0.476], [8.798, 3.593, 5.255], [4.794, 0.64, 2.023], [4.485, 3.459, 2.19], [5.057, 2.88, 10.241], [1.449, 4.392, 2.383], [6.541, 0.526, 8.6], [2.263, 2.304, 7.414], [9.873, 7.02, 1.994]], "Ti": [[10.255, 6.851, 5.454], [7.405, 10.122, 9.711], [4.816, 4.331, 6.655], [3.758, 2.675, 8.994], [3.558, 5.93, 9.535], [6.241, 3.478, 0.778], [9.472, 3.141, 0.607], [5.085, 2.061, 3.265], [6.498, 9.388, 4.955], [10.168, 5.962, 9.759], [2.931, 0.058, 2.123], [9.478, 1.834, 8.529], [6.768, 6.84, 10.515], [10.48, 5.243, 2.435], [10.411, 9.647, 9.352], [8.634, 4.233, 7.053], [9.295, 9.856, 6.555], [3.419, 7.275, 1.604], [8.462, 0.468, 2.367], [6.106, 6.341, 2.763], [5.807, 9.719, 1.726], [6.804, 6.402, 5.672], [1.214, 9.482, 5.058], [6.623, 1.455, 7.11], [1.954, 0.482, 7.823], [9.835, 1.863, 5.403], [7.698, 3.371, 3.796]]}}, "run_times": ["melt and quench on the learned potential PET-MAD-S 1.6 (with VASP's single points, to correct its pressure), 6 runs (98 to 102 atoms): 7,052 to 11,091 s each on 4 vCPUs (AMD EPYC).", "r²SCAN+rVV10 relaxation in VASP, 6 runs (98 to 102 atoms): 688 to 1,070 s each on 16 vCPUs (AMD EPYC, Intel Xeon).", "r²SCAN response to a field in VASP, 4 runs (98 to 102 atoms): 1,358 to 2,950 s each on 16 vCPUs (AMD EPYC, Intel Xeon).", "r²SCAN+rVV10 force constants in VASP, 4 runs (98 to 102 atoms): 827 to 2,425 s each on 16 vCPUs (AMD EPYC).", "r²SCAN+rVV10 elastic constants in VASP, 6 runs (98 to 102 atoms): 1,612 to 3,841 s each on 16 vCPUs (AMD EPYC, Intel Xeon).", "HSE06 levels in VASP, 4 runs (98 to 102 atoms): 274 to 388 s each on 16 vCPUs (AMD EPYC, Intel Xeon).", "r²SCAN optical spectrum in VASP, 4 runs (98 to 102 atoms): 700 to 956 s each on 16 vCPUs (AMD EPYC, Intel Xeon)."]}